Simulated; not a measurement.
{"formula": "Hg3Se2F2", "space_group": "I2_13", "property": "effective masses", "method": {"name": "r²SCAN without spin–orbit coupling or phonons, as the bare bands' conductivity masses, averaged over each edge's carriers at 300 K", "program": "The DFT code and BoltzTraP2 26.3.1", "known_error": "We have no test on bands as narrow as its holes', whose masses depend strongly on the functional, and whose real carriers often hop as small polarons, while in our tests the electrons' masses of 12 semiconductors were 8% off HSE06's."}, "notes": ["The distance to the next band is the least at one k-point, among the states within 0.1 eV of the edge.", "Spin–orbit coupling on its heavy atoms can change the masses markedly.", "Coordinates of k are in the reciprocal axes of the conventional cell.", "The remaining notes are on the crystal's structure and ground state.", "The gap in r²SCAN is typically 20 to 30% too narrow, by our tests."], "values": {"electron_mass_mₑ": 0.28, "electron_density_of_states_mass_mₑ": 0.27, "effective_density_of_conduction_states_at_300_K_per_cm3": 3.5e+18, "conduction_bottom_at": "Γ", "distance_to_the_next_conduction_band_eV": 1.21, "hole_mass_mₑ": 3.5, "hole_density_of_states_mass_mₑ": 12, "effective_density_of_valence_states_at_300_K_per_cm3": 1e+21, "valence_top_at": "near k = (0.2, 0.2, 0)", "distance_to_the_next_valence_band_eV": 0.03}, "structure": {"cell": {"a": 8.449}, "sites": [["Hg", "12b", 0.3348, 0, 0.25], ["Se", "8a", 0.2911, 0.2911, 0.2911], ["F", "8a", 0.015, 0.015, 0.015]], "relaxed_in": "r²SCAN", "starting_structure": "a calculated one from the Materials Project"}, "ground_state": {"method": "r²SCAN", "program": "dft", "energy_above_hull_meV_per_atom": 0, "magnetic_order": "none"}, "run_times": {"this_property": ["r²SCAN single point with band energies, 3 runs (14 atoms, 32 k-points): from 14 s (bands at 18 k-points) to 24 s (bands at 25 k-points) on 4 vCPUs (Intel Xeon), summing to 53 s.", "r²SCAN single point with band energies, 4 runs (14 atoms, 32 k-points): from 19 s (bands at 108 k-points) to 79 s (bands at 320 k-points) on 16 vCPUs (Intel Xeon), summing to 3.1 min.", "BoltzTraP2, band interpolation and Boltzmann transport (14 atoms, 9 bands, 377 irreducible k-points): 10 s on 4 vCPUs (AMD EPYC).", "Together these used 53 vCPU-minutes."]}}